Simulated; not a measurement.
{"formula": "RbAgF3", "space_group": "I4/mcm", "property": "electric field gradients and quadrupole couplings", "method": {"name": "r²SCAN", "program": "dft", "known_error": "In our tests on 74 crystals, 83 quadrupole couplings of various elements lay typically 10% from the measured ones, and within 25% four times in five, though small ones can be far off."}, "notes": ["The gradients are for atoms at rest. Vzz is the tensor's principal value of largest size. A coupling is the size of eQVzz/h, for the isotope's tabulated quadrupole moment Q (Stone, IAEA, INDC(NDS)-0833, 2021). A site's number counts its element's sites in the structure's order."], "caution": "Some of these results are doubtful; see the notes after them.", "values": {"sites": {"Rb": {"Vzz_1e21_V_per_m2": -0.05, "asymmetry": 0.0, "Vzz_axis": "along c", "isotope": "87Rb", "quadrupole_coupling_size_MHz": 0.172, "highest_NQR_line_MHz": 0.086}, "Ag": {"Vzz_1e21_V_per_m2": -4.82, "asymmetry": 0.6}, "F1": {"Vzz_1e21_V_per_m2": 15.5, "asymmetry": 0.0}, "F2": {"Vzz_1e21_V_per_m2": 14.8, "asymmetry": 0.0}}}, "structure": {"cell": {"a": 6.179, "c": 8.664}, "sites": [["Rb", "4a", 0, 0, 0.25], ["Ag", "4d", 0, 0.5, 0], ["F", "4b", 0, 0.5, 0.25], ["F", "8h", 0.2415, 0.7415, 0]], "relaxed_in": "r²SCAN", "starting_structure": "a measured one from the Crystallography Open Database"}, "ground_state": {"method": "r²SCAN", "program": "dft", "energy_above_hull_meV_per_atom": 0, "magnetic_order": "none"}, "notes_on_the_results": {"notes": ["At Ag, F1 and F2, a coarser mesh of k-points may change the gradient by up to a quarter, or by 0.04 × 10²¹ V/m² where it is small.", "The remaining notes are on the crystal's structure and ground state.", "By the formula's charges, there are holes on its Ag or its anions, which r²SCAN may spread too far. So the real crystal may have moments or a gap, as most other salts with such holes do in our calculations."]}, "run_times": {"this_property": ["r²SCAN single point with electric field gradients (10 atoms, 2,400 k-points): 11 s on 16 vCPUs (AMD EPYC).", "r²SCAN single point with electric field gradients (10 atoms, 1,152 k-points): 20 s on 4 vCPUs (AMD EPYC).", "Together these used 4.3 vCPU-minutes."]}}